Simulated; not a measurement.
{"property": "core-level binding energies and their shifts (XPS)", "surface": "α-quartz SiO₂(10-10) with 7.6 vicinal silanols per nm²", "species": "What this step leaves on the surface.", "step": "First ligand exchange, on α-quartz SiO₂(10-10) with 7.6 vicinal silanols per nm²: HfCl₄ binds at O–H and loses Cl as HCl", "equation": "O–H* + HfCl₄ → O–HfCl₃* + HCl", "notation": "A star marks what is bound to the surface.", "molecules": ["HfCl₄, hafnium tetrachloride", "HCl, hydrogen chloride"], "structure_from": "r²SCAN+rVV10 in our DFT code relaxed it, after a search with a learned potential. In that functional the step's energy is -0.49 eV, where a negative one is downhill. That doesn't show that the step occurs, and the product may have lower forms.", "series": ["Core levels after a step on several surfaces: HfCl₄ binds at X–H and loses Cl as HCl, changing the surface", "Core levels after a step on α-quartz SiO₂(10-10) with 7.6 vicinal silanols per nm²: MCl₄ binds at O–H and loses Cl as HCl, changing the central atom M", "Core levels after a step on α-quartz SiO₂(10-10) with 7.6 vicinal silanols per nm²: HfL₄ binds at O–H and loses L as HL, changing the ligand L"], "slab": "The slab was cut from the bulk crystal, with six planes of Si. Its lowest layers are held at the bulk's places, and their cut bonds are capped with OH. Its top was annealed with the learned potential PET-MAD-S 1.6, and r²SCAN+rVV10 then chose among several forms. Here its cell has 30 Si, 70 O, 19 H, Hf and 3 Cl in all, on 1.31 nm², which makes 0.76 of the added species per nm².", "definition": "A binding energy is the energy that takes one electron out of that atom's core shell, with the other electrons relaxed and the nuclei held, as in the main line of an X-ray photoelectron spectrum (XPS). It counts from the clean face's vacuum level, with the substrate's own lines held where they are on the clean face, as spectra are aligned in practice. A measured spectrum counts from the sample's Fermi level, and so lies several eV lower, so it's the distances between the lines here, the substrate's included, that compare with one. A shift is this line less the other, so that a positive one is a higher binding energy. Its initial-state part is the change in the depth of the shell's Kohn–Sham level without a hole, and its final-state part is the rest, which is negative where the hole is better screened. Satellites, multiplets and vibrations are left out.", "method": "Plane-wave PAW DFT in VASP 6.6.1, in r²SCAN, HSE06 and PBEsol, all on that one structure, with a cutoff of 450 eV, real-space projectors, Gaussian smearing of 0.05 eV, the Γ point, and the Coulomb kernel cut off across the vacuum. The PAW files are Si_GW, O, H, Hf_sv_GW and Cl_GW. Each energy is the difference of two self-consistent total energies, with and without the hole (ΔSCF). The hole is spherical and has no spin, and the rest of the core is frozen. The runs have no spin. The electron leaves the slab. Our own classical correction turns the thin slab, with a hole in every cell, into a thick solid with one hole. It treats the hole as a charge in a layered dielectric (after Komsa and Pasquarello, Phys. Rev. Lett. 110, 095505, 2013), whose permittivity is the slab's own answer to a field in r²SCAN. With a hole the bands' fillings are held, with few or no empty bands, so VASP's warnings of too few bands and of their order are expected. The energy is minimised until a step gains under 3 meV, or for at most 16 steps (twice, if those still gain over 30), in PBEsol from the ground state's orbitals, and then in each other functional from the last one's. That aims at the state which grows out of the ground state, though where the hole pulls an empty level down, electrons can drift into it. Charges are Bader's, from critic2, and count the hole's own. They're only a rough guide to a shift, since a hole makes its atom's basin swell, and the border between two atoms of one element moves easily. So a species' gain of Bader electrons overstates what the hole draws from the slab, most of all where its atom is bonded to the surface. A bond here is a distance within about 0.4 Å of the sum of two covalent radii.", "scale": "The calculation gives only differences, so each functional is made to match one measured line of each element, which no shift depends on: Hf 4f7/2 at 14.2 eV from the Fermi level in hafnium (as given by the X-Ray Data Booklet), with HSE06 made to match r²SCAN on HfCl4 gas instead; Cl 2p3/2 at 207.39 eV in HCl gas (as given by Beach, 1985); O 1s at 539.9 eV in H2O gas (as given by Ozaki et al., 2016); Si 2p3/2 at 107.1 eV in SiH4 gas (our estimate from the 107.3 eV that Ozaki et al., 2016 give for Si 2p, which we take for the doublet's centre). ", "known_errors": "Our lab check was on OH, water and small molecules on oxides, half of them on TiO₂. r²SCAN missed 14 measured shifts between two lines of one element in one sample by 0.30 eV on average, or 11% of their mean size (HSE06 by 0.31 eV and PBEsol by 0.29 eV), and by 1.1 at most, and had the right sign in 14 of the 14 of 0.2 eV or more. It missed 4 distances between lines of unlike elements by 0.34 eV on average, or 0.16% (HSE06 by 0.26 eV and PBEsol by 0.53 eV), and by 0.5 at most. That met our own marks. It had no case like this one, with such a species on this sort of substrate, so these values' errors may be larger. A transition metal's own line in a compound is less sure: r²SCAN missed 6 measured shifts of Ti, Cr, Fe and Co between gases by 0.45 eV on average, or 18% (HSE06 by 0.30 eV). The scale of Hf is set in a metallic crystal, and carries over to other materials less well. On such scales r²SCAN's binding energies of gases were off from measurements by -0.1 to +0.1 eV for Sn, -1.2 to -0.3 eV for Ti, -1.1 to -0.3 eV for Cr, +0.3 to +0.4 eV for Fe and +0.2 to +0.9 eV for Co (at most 0.3%), and no other element was tested. A distance between such a line and another element's has that error too, and shifts between like compounds should be surer. On the molecules by which we chose the PAW files, r²SCAN's shifts differed on average from those of all-electron PySCF, whose whole core relaxes, by 0.04 eV for Hf (2%; 3 molecules; 0.25 eV in the final-state part alone), 0.09 eV for Cl (3%; 7 molecules; 0.03 eV in the final-state part alone), 0.03 eV for O (2%; 8 molecules; 0.05 eV in the final-state part alone) and 0.18 eV for Si (7%; 6 molecules; 0.11 eV in the final-state part alone). In tests on a few insulators and semiconductors, a line moved by 0.03 eV on average and 0.16 at most with the holes twice as far apart, at the same coverage (21 holes, in PBEsol); by 0.03 eV on average and 0.10 at most with a thicker slab (9 holes, in PBEsol); by 0.01 eV on average and 0.08 at most with a finer k-mesh (15 holes, in PBEsol); by 0.03 eV on average and 0.13 at most with a cutoff of 600 eV and exact projectors (9 holes, in r²SCAN). Between our thin slabs of one compound, the distance of the substrate's own lines from each other varies by up to about 0.4 eV (0.7 in SrTiO₃). No shift of a surface species from a free molecule was checked against measurements, and such a one also has the error of the face's vacuum level. The lines are for this coverage, and include the field of the species in the other cells. In three PBEsol tests outside metals, a quarter of the coverage moved a line by 0.14 to 0.37 eV, or 14 to 27% of the species' change to the vacuum level. A line also depends on its structure: bonds 0.02 Å shorter moved one molecule's Hf 4f by 0.22 eV.", "substrate": {"about": "Its own lines are of a hole on one atom near the clean slab's middle, which is only 5 Å under its outermost atoms, moved by their initial-state shifts to the mean of that element's atoms there.", "binding_energy_eV": {"Si 2p3/2": {"r²SCAN": 108.79, "HSE06": 108.83, "PBEsol": 108.53}, "O 1s": {"r²SCAN": 538.12, "HSE06": 538.09, "PBEsol": 538.08}}, "electronic_permittivity_in_the_slab's_middle_in_r²SCAN": 2.4, "change_of_the_vacuum_level_from_the_clean_face's_in_r²SCAN_eV": 0.48}, "lines": [{"line": "Hf 4f7/2", "atom": "Hf1", "which_is": "Hf in Cl3Hf, bonded to 3 Cl, and to 3 O of the surface", "atoms_like_it_with_itself": 1, "bond_lengths_ang": {"Cl": [2.33, 2.39, 2.42], "surface O": [1.94, 2.41, 2.55]}, "height_over_the_clean_face's_outermost_heavy_atom_ang": 1.1, "binding_energy_eV": {"r²SCAN": 23.23, "HSE06": 23.26, "PBEsol": 22.77}, "shifts": [{"from": "free HfCl4's Hf bonded to 4 Cl", "eV": {"r²SCAN": -1.04, "HSE06": -1.01, "PBEsol": -1.11}, "initial-state_part_in_r²SCAN_eV": -0.33, "final-state_part_in_r²SCAN_eV": -0.71}], "in_r²SCAN": {"bader_charge_without_and_with_the_hole_e": [2.52, 2.57], "species'_gain_of_bader_electrons_with_the_hole": 0.33, "correction_for_the_hole's_images_already_included_eV": 2.64}}, {"line": "Cl 2p3/2", "atom": "Cl2", "which_is": "Cl in Cl3Hf, bonded to Hf", "atoms_like_it_with_itself": 3, "bond_lengths_ang": {"Hf": [2.42]}, "hydrogen_bonds": ["accepted from O, 2.20 Å from the H"], "height_over_the_clean_face's_outermost_heavy_atom_ang": 2.0, "binding_energy_eV": {"r²SCAN": 204.52, "HSE06": 204.54, "PBEsol": 204.51}, "shifts": [{"from": "free HfCl4's Cl bonded to Hf", "eV": {"r²SCAN": -1.61, "HSE06": -1.61, "PBEsol": -1.62}, "initial-state_part_in_r²SCAN_eV": -0.89, "final-state_part_in_r²SCAN_eV": -0.72}], "in_r²SCAN": {"bader_charge_without_and_with_the_hole_e": [-0.66, 0.07], "species'_gain_of_bader_electrons_with_the_hole": 0.17, "range_of_the_like_atoms'_initial-state_shifts_from_this_one_eV": [-0.04, 0.03], "correction_for_the_hole's_images_already_included_eV": 2.67}}, {"line": "O 1s", "atom": "O3", "which_is": "surface O bonded to H and Si, and to Hf of the species", "atoms_like_it_with_itself": 2, "bond_lengths_ang": {"H": [0.97], "Si": [1.64], "species Hf": [2.55]}, "hydrogen_bonds": ["donated to Cl, 2.28 Å from the H"], "height_over_the_clean_face's_outermost_heavy_atom_ang": 0.0, "binding_energy_eV": {"r²SCAN": 538.95, "HSE06": 538.95, "PBEsol": 538.84}, "shifts": [{"from": "the substrate's own line", "eV": {"r²SCAN": 0.83, "HSE06": 0.86, "PBEsol": 0.76}, "initial-state_part_in_r²SCAN_eV": 0.65, "final-state_part_in_r²SCAN_eV": 0.18}], "in_r²SCAN": {"bader_charge_without_and_with_the_hole_e": [-1.48, -0.9], "range_of_the_like_atoms'_initial-state_shifts_from_this_one_eV": [0.0, 0.07], "correction_for_the_hole's_images_already_included_eV": 2.51}}, {"line": "O 1s", "atom": "O4", "which_is": "surface O bonded to Si, and to Hf of the species", "atoms_like_it_with_itself": 1, "bond_lengths_ang": {"Si": [1.6], "species Hf": [1.94]}, "height_over_the_clean_face's_outermost_heavy_atom_ang": -0.5, "binding_energy_eV": {"r²SCAN": 536.9, "HSE06": 536.88, "PBEsol": 536.91}, "shifts": [{"from": "the substrate's own line", "eV": {"r²SCAN": -1.21, "HSE06": -1.21, "PBEsol": -1.16}, "initial-state_part_in_r²SCAN_eV": -0.63, "final-state_part_in_r²SCAN_eV": -0.58}], "in_r²SCAN": {"bader_charge_without_and_with_the_hole_e": [-1.45, -0.83], "correction_for_the_hole's_images_already_included_eV": 2.49}}], "agreement_of_the_functionals": {"shifts_whose_sign_they_agree_on": 4, "shifts_whose_sign_they_disagree_on": 0, "their_mean_span": "0.07 eV, or 6% of the shifts' mean size"}, "clean_face's_top_atoms'_binding_energies_in_r²SCAN_eV": ["O bonded to H and Si, 0.0 Å deep: 538.27", "O bonded to H and Si, 0.3 Å deep: 538.90", "O bonded to 2 Si, 1.1 Å deep: 538.25", "O bonded to 2 Si, 1.6 Å deep: 538.41", "O bonded to 2 Si, 2.6 Å deep: 538.11"], "structure": {"about": "In Å, with z along the outward normal. The atoms with lines are numbered, and the rest of the species and the slab's nearest atoms follow.", "cell_ang": [[11.121, 0.0, 0.0], [0.937, 11.766, 0.0], [0.0, 0.0, 22.0]], "atoms": ["Hf1 0.00 0.00 0.00", "Cl2 -1.25 -1.86 0.93", "O3 1.38 -1.86 -1.07", "O4 0.71 0.81 -1.61", "Cl 2.02 -0.24 1.26", "Cl -0.62 1.88 1.24", "H 2.05 -1.83 -0.37", "Si 1.43 1.75 -2.68", "Si 1.80 -2.58 -2.49", "H -1.62 -3.40 -0.60", "O -2.12 0.55 -1.00", "O 0.74 1.47 -4.13", "O 0.43 -3.19 -3.10", "O 2.83 -3.78 -2.17", "O 1.26 3.31 -2.29", "O 3.03 1.50 -2.77", "O 2.47 -1.54 -3.52", "H -2.45 1.48 -0.92", "O -1.26 -1.40 -2.27", "O -1.57 -3.88 -1.44", "Si -1.12 -2.97 -2.71", "O -1.84 0.81 -3.62", "Si -2.31 -0.19 -2.45", "Si -0.65 0.88 -4.71"]}, "run_times": ["the ground state of a slab in VASP, in PBEsol and then r²SCAN and then HSE06, with its answer to a field (123 atoms): 2,291 s on 16 vCPUs (Intel Xeon).", "a core hole of a slab in VASP, in PBEsol and then r²SCAN and then HSE06, 4 runs (123 atoms): 765 to 1,302 s each on 16 vCPUs (AMD EPYC, Intel Xeon)."]}